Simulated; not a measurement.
{"step": "Ni(EtCp)2* + O* → Ni(cyclo[C(CHCH3)CHCHCHCH])(EtCp)* + OH*", "abbreviations": {"EtCp": "ethylcyclopentadienyl, C7H9"}, "face": "Ni(111)", "about": "Part of a network of reactions for the thermal atomic layer deposition of Ni on itself. The slab was cut from the crystal at rev-vdW-DF2's lattice (a = 3.497 Å), and is 6.1 Å thick, with its lowest 50% of atoms held. It's a magnet in rev-vdW-DF2, with up to 0.7 μB on an atom, and the learned potentials that proposed its structures take no spin. In rev-vdW-DF2's tests of this slab with Cl, CO and an adatom, a finer k-mesh than the energies' moved an energy of adsorption by up to 0.01 eV (0.8%), a wider cell (where the site was the same) by 0.007 eV (0.4%), and more held layers by 0.01 eV (0.6%), where the percentages are of those energies' mean size. r²SCAN+rVV10 makes the clean slab a stronger magnet than rev-vdW-DF2 does (0.81 μB an atom against 0.65), and can stand apart on it: counted from CH₄ and H₂, it puts a C atom 0.48 eV higher, against at most 0.13 on the pure metals without spin.", "method": "Plane-wave PAW DFT in our DFT code. rev-vdW-DF2 made the structures and vibrations, from starts that learned potentials proposed, and r²SCAN+rVV10, optB88-vdW and RPBE are single points on those structures. optB88-vdW is close kin to rev-vdW-DF2, so their agreement shows little, and RPBE has no dispersion, so it binds large fragments too weakly. A star marks what is adsorbed. Each fragment is alone in its cell on a clean face, where a film that grows is crowded and rough. Energies are electronic, with no zero-point energy unless they say so. The slab is Ni100, with its lowest 50 atoms held, in a cell of 1.32 nm² by 25 Å, with a dipole correction. Its k-mesh is 2×2 shifted for structures and 2×2 shifted for energies, which are extrapolated from a Gaussian smearing of 0.2 eV. Each energy had a search for lower electronic states. rev-vdW-DF2's also tested for a magnet, and the other methods have spin only where it found one. Wavenumbers are with the slab held still, so by the reduced mass the stretch of a bond to one of its atoms is too low, by up to about half where that atom is much the lighter. Reactants and products are each at their lowest found, and apart, from runs that aren't among those timed here. For a metal complex that any cycle doses, a whole silane, H2, O2, O3 and N2O, that is only among the forms in which it lands from the gas. Atoms count as bonded within 1.22 times the sum of their covalent radii plus 0.1 Å, and hollows of different stacking aren't told apart.", "search": "The learned potential PET-MAD began 18 scans and 40 guesses with the bonds half made, and refined the lowest, which it also tried at 24 other places. Another learned potential climbed from 32 copies of the lowest tops. DFT tried 4 of the lowest paths, and a lower one may exist. Moves between sites and conformers are taken to be faster than the step. One calculator jumped between all these structures, which is the likely cause of any warning on its trajectory's energy.", "known_errors": ["Against 15 barriers of small molecules on Ru, Rh, Ir and NiAl, derived from measurements (three are those of functionals that match molecular beams, one of them RPBE), the mean absolute error was 0.41 eV (46% of the mean size) in rev-vdW-DF2, 0.50 (55%) in r²SCAN+rVV10, 0.35 (39%) in optB88-vdW and 0.16 (18%) in RPBE. On average rev-vdW-DF2 put the 7 from the gas 0.56 eV (77%) too low, the 5 splittings on the surface 0.29 eV (31%) too low and the 3 recombinations 0.28 eV (22%) too high. In rev-vdW-DF2, 29 differences between them of over 0.2 eV (0.87 on average) were 58% off, and 86% had the right sign. So rev-vdW-DF2 missed our pass mark (0.2 eV and 25%, with differences under 50% off and 85% right in sign). RPBE met it. Trends between faces are barely tested. No measured case had a halogen, a precursor or a large ligand, or was on Mo or a silicide.", "In all 26 whole reactions that were checked against tabulated enthalpies (of metal halides, carbonyls and RuO₄), all four methods put the way from the gaseous precursor to the film too far uphill, by a mean 1.6 to 1.9 eV a molecule (47% to 57% of the mean size). Their spread doesn't show this error, and how it's shared among the steps is unknown.", "A random 162 steps were searched again on PET-MAD alone, about three times as hard and from another seed. In rev-vdW-DF2 its top was over 0.1 eV lower (about 14% of a typical barrier) in 24, and that much higher in 11. Only 10 of the lower ones were converged saddles that lead to the products, and those were at most 0.5 eV lower.", "As a test of the program alone, VASP made r²SCAN+rVV10 single points on the same structures for 1099 steps of smaller fragments without spin. Its barriers differed from our DFT code's by a mean 0.004 eV (0.6% of their mean size), and by at most 0.03."], "outcome": "The top is a saddle that was converged on DFT's forces, with a negative curvature along its mode. DFT relaxations from its two sides gave the structures before and after it. Those could stop at 0.05 eV/Å, so either may be a shelf and no true minimum.", "top_above_the_reactants_eV": {"rev-vdW-DF2": 0.92, "r²SCAN+rVV10": 0.82, "optB88-vdW": 0.94, "RPBE": 1.07, "range": "0.25 eV, 27% of their mean size (0.12 eV without RPBE)"}, "reaction_energy_eV": {"rev-vdW-DF2": -1.54, "r²SCAN+rVV10": -1.81, "optB88-vdW": -1.31, "RPBE": 0.1, "range": "1.91 eV, 161% of their mean size (0.50 eV without RPBE)", "signs": "differ, but only by RPBE's"}, "rates": {"about": "By transition-state theory, at kT/h over the highest in free energy of the top and the two sides, with no tunnelling, diffusion or count of equivalent paths. Where two fragments meet, a constant is per site, and is to be multiplied by both coverages. The adsorbate's atoms vibrate harmonically on a rigid slab, with imaginary modes and those under 50 cm⁻¹ raised to that, which understates the entropy of what is loosely bound.", "°C": [200, 300, 400], "forward": {"rev-vdW-DF2_zero_point_change_to_the_top_eV": -0.15, "rev-vdW-DF2_prefactor_over_the_top_at_300_°C_per_s": "3.1e+12", "log10_rate_constant_per_s": {"rev-vdW-DF2": [4.2, 5.7, 6.8], "r²SCAN+rVV10": [5.3, 6.6, 7.5], "optB88-vdW": [4.0, 5.5, 6.6], "RPBE": [2.6, 4.4, 5.6], "range": [2.7, 2.2, 1.9], "range_without_RPBE": [1.3, 1.1, 0.9]}}, "backward": {"rev-vdW-DF2_zero_point_change_to_the_top_eV": 0.01, "rev-vdW-DF2_prefactor_over_the_top_at_300_°C_per_s": "1.1e+14", "log10_rate_constant_per_s": {"rev-vdW-DF2": [-12.4, -7.7, -4.5], "r²SCAN+rVV10": [-14.2, -9.3, -5.8], "optB88-vdW": [-10.1, -5.9, -2.9], "RPBE": [3.6, 5.4, 6.7], "range": [17.8, 14.7, 12.5], "range_without_RPBE": [4.1, 3.4, 2.9]}}}, "in_rev-vdW-DF2": {"apart": {"Ni(EtCp)2*": "C to 1 Ni (×2); C to 3 Ni", "O*": "O to 3 Ni", "Ni(cyclo[C(CHCH3)CHCHCHCH])(EtCp)*": "Ni to 4 Ni; C to 1 Ni (×10)", "OH*": "O to 3 Ni"}, "along_the_path": {"before": {"eV_against_the_top_on_the_structures_mesh": -0.93, "parting_C22–H23_Å": 1.1, "forming_H23–O34_Å": 2.11, "bonded": "C to 1 Ni (×2); C to 3 Ni; O to 3 Ni"}, "top": {"eV_against_the_top_on_the_structures_mesh": 0.0, "parting_C22–H23_Å": 1.56, "forming_H23–O34_Å": 1.1, "bonded": "C to 1 Ni (×2); C to 3 Ni; O to 3 Ni"}, "after": {"eV_against_the_top_on_the_structures_mesh": -0.04, "parting_C22–H23_Å": 1.95, "forming_H23–O34_Å": 1.0, "bonded": "C to 1 Ni (×2); C to 2 Ni; H to 1 Ni; O to 3 Ni"}}, "at_the_top": {"bonds_to_the_slab_Å": {"C28–Ni(s)": [2.18], "C30–Ni(s)": [2.22, 2.3, 2.31], "C32–Ni(s)": [2.02], "O34–Ni(s)": [1.9, 1.93, 1.95]}, "own_bonds_Å": {"C2–C6": 1.53, "Ni1–C9": 2.14, "C6–C9": 1.5, "Ni1–C10": 2.15, "C9–C10": 1.43, "Ni1–C12": 2.11, "C10–C12": 1.42, "Ni1–C14": 2.09, "C12–C14": 1.44, "Ni1–C16": 2.11, "C9–C16": 1.44, "C14–C16": 1.43, "C18–C22": 1.51, "Ni1–C25": 2.3, "C22–C25": 1.4, "Ni1–C26": 2.03, "C25–C26": 1.45, "Ni1–C28": 2.02, "C26–C28": 1.44, "Ni1–C30": 2.19, "C28–C30": 1.48, "C25–C32": 1.48, "C30–C32": 1.48}, "bader_charge_e": -0.66, "bader_charges_e": {"Ni1": 0.64, "C2": 0.02, "C6": 0.06, "C9": -0.09, "C10": -0.11, "C12": -0.1, "C14": -0.11, "C16": -0.12, "C18": 0.03, "C22": -0.11, "C25": -0.05, "C26": -0.11, "C28": -0.19, "C30": -0.23, "C32": -0.14, "O34": -1.04}, "work_function_eV": {"clean": 5.34, "with_it": 3.97}, "d_band_centre_of_the_bonded_atoms_when_clean_eV": -1.46, "moment_of_the_cell_μB": {"clean": 64.57, "with_it": 62.99}, "largest_move_of_a_slab_atom_Å": 0.12, "wavenumbers_cm-1": "402i 36 49 49 65 66 77 87 95 130 137 142 171 188 224 228 240 250 260 280 300 327 336 338 408 416 434 443 470 536 566 577 607 616 672 723 755 758 773 779 789 815 830 835 856 861 864 885 901 924 968 981 996 1005 1013 1015 1027 1035 1042 1051 1056 1070 1151 1188 1192 1207 1219 1243 1270 1287 1296 1324 1333 1341 1352 1364 1373 1394 1421 1432 1433 1434 1448 1454 1603 2680 2879 2900 2917 2923 2932 2990 3003 3007 3017 3061 3071 3116 3126 3134 3144 3152", "structure_Å": "Ni1 0.00 0.00 3.99; C2 -2.02 3.32 3.69; H3 -1.19 3.17 2.98; H4 -2.79 3.90 3.17; H5 -1.65 3.93 4.53; C6 -2.59 1.99 4.17; H7 -3.44 2.18 4.86; H8 -3.04 1.44 3.32; C9 -1.61 1.09 4.88; C10 -1.80 -0.31 5.12; H11 -2.65 -0.90 4.79; C12 -0.66 -0.80 5.83; H13 -0.49 -1.83 6.14; C14 0.24 0.30 6.04; H15 1.20 0.26 6.54; C16 -0.36 1.47 5.46; H17 0.08 2.46 5.45; C18 3.58 1.96 3.65; H19 2.97 2.39 4.46; H20 4.63 2.08 3.93; H21 3.41 2.59 2.75; C22 3.23 0.52 3.39; H23 4.22 0.26 2.20; H24 3.67 -0.23 4.07; C25 1.99 0.17 2.84; C26 1.32 -1.11 2.92; H27 1.78 -2.02 3.31; C28 0.04 -1.06 2.27; H29 -0.72 -1.85 2.31; C30 -0.18 0.34 1.83; H31 -1.19 0.83 1.90; C32 1.06 1.09 2.13; H33 1.03 2.15 2.39; O34 4.82 0.23 1.29; Ni(s) -0.05 -1.18 0.09; Ni(s) -1.31 0.98 0.03; Ni(s) 1.20 1.02 0.11; Ni(s) 3.63 1.01 -0.01; Ni(s) 4.88 -1.23 0.06; Ni(s) 6.16 1.01 0.10"}}, "notes": ["Ni(EtCp)2* is taken as it lands from the gas, with no full bond from its Ni to the slab. A form with one may be much lower, and may be the one in which it lands on another face.", "Whatever has over nine atoms other than H is in a wider cell than the rest. Each energy is taken against its own cell's clean slab."], "doubts": ["Some of these results are doubtful; see the notes after them."], "notes_on_the_results": {"doubts": ["Ni(cyclo[C(CHCH3)CHCHCHCH])(EtCp)* changes the cell's moment by -3.1 μB in rev-vdW-DF2, but by -0.6 in r²SCAN+rVV10, so their magnetic states may differ.", "Ni(cyclo[C(CHCH3)CHCHCHCH])(EtCp)* has a ring that lies on the slab, and holds its Ni by only one carbon, so it's well on the way to splitting."]}, "run_times": ["a search for a fragment's poses with the learned potential PET-MAD (133 atoms): 2,080 s on 16 vCPUs (AMD EPYC).", "a search for a step's saddles with the learned potential PET-MAD (134 atoms): 3,819 s on 16 vCPUs (AMD EPYC).", "rev-vdW-DF2 search for a saddle and its ends in our DFT code, with the learned potential PET-MAD choosing the steps, 2 runs (134 atoms): 1,815 to 3,991 s each on 16 vCPUs (AMD EPYC, Intel Xeon).", "rev-vdW-DF2 relaxation of a slab in our DFT code (100 atoms): 535 s on 16 vCPUs (Intel Xeon).", "rev-vdW-DF2 single point on a slab in our DFT code, with a search for lower electronic states, 3 runs (100 to 134 atoms): 327 to 577 s each on 16 vCPUs (AMD EPYC, Intel Xeon).", "r²SCAN+rVV10 single point on a slab in our DFT code, with a search for lower electronic states, 2 runs (100 to 134 atoms): 732 to 831 s each on 16 vCPUs (AMD EPYC, Intel Xeon).", "optB88-vdW single point on a slab in our DFT code, with a search for lower electronic states, 2 runs (100 to 134 atoms): 526 to 1,209 s each on 16 vCPUs (Intel Xeon).", "RPBE single point on a slab in our DFT code, with a search for lower electronic states, 2 runs (100 to 134 atoms): 389 to 556 s each on 16 vCPUs (Intel Xeon).", "searches for saddles and their ends with a learned potential, and not DFT (134 atoms): 38 s on one shared H100.", "rev-vdW-DF2 force constants of an adsorbate by finite differences in our DFT code, 6 runs (134 atoms): 1,715 to 5,033 s each on 16 vCPUs (AMD EPYC, Intel Xeon)."]}